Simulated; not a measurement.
{"formula": "Na2Ca3Al2F14", "space_group": "I2_13", "property": "lattice thermal conductivity", "of": {"temperature_K": 600}, "method": {"name": "the phonons' Boltzmann equation with three-phonon, four-phonon and isotope scattering, and wave-like tunnelling between branches, on forces from r²SCAN", "program": "The DFT code, phono3py 4.13 and FourPhonon 1.3, with our own scripts for the force constants", "known_error": "In our tests near 300 K, some in PBEsol, crystals that were too anharmonic for this method or had imaginary modes came out at 0.3 to 4 times the measured value."}, "notes": ["An element's sites are numbered in the order in which the structure lists them.", "Wavevectors q are in the reciprocal axes of the conventional cell.", "The remaining notes are on the crystal's structure and ground state.", "The gap of a halide in r²SCAN is typically 25 to 35% too narrow, by our tests."], "caution": "Some of these results are doubtful; see the notes after them.", "structure": {"cell": {"a": 10.201}, "sites": [["Na", "8a", 0.0844, 0.0844, 0.0844], ["Ca", "12b", 0.4663, 0, 0.25], ["Al", "8a", 0.2472, 0.2472, 0.2472], ["F", "8a", 0.4605, 0.4605, 0.4605], ["F", "24c", 0.1194, 0.136, 0.3058], ["F", "24c", 0.1364, 0.3631, 0.8142]], "relaxed_in": "r²SCAN", "starting_structure": "a measured one from the Crystallography Open Database"}, "values": {"conductivity_W_per_m_K": null}, "ground_state": {"method": "r²SCAN", "program": "dft", "energy_above_hull_meV_per_atom": 0, "magnetic_order": "none"}, "notes_on_the_results": {"notes": ["The conductivity isn't settled, since at 600 K the calculated widths of its phonons are on average 14.0% of their frequencies, and we trust this perturbation theory only up to 8%. Without four-phonon scattering, whose calculated rates are unsure once they are so high, the mean width would be 7.9%. The fitted force constants give no imaginary phonon.", "The solution itself came to 0.92 W/(m K), as a mean over directions. That and the figures below may be far off, and count as no values. In our tests, crystals that were too anharmonic mostly came out at 0.4 to 0.9 times their measured conductivities, but CuI at 4 times. The force constants were fitted to the forces in 34 randomly displaced supercells, with Born charges found by perturbation theory with r²SCAN.", "The heat capacity is 3.11 MJ/(m³ K). In displacements as large as classical thermal motion's, the cubic forces are 25% of the harmonic ones. The strongest bonds set that figure, which says little of a loosely held atom. Over all the modes, most of which carry little heat, the phonons' widths are on average 14.0% of their frequencies, and would be 7.9% without four-phonon scattering. Four-phonon collisions make 35% of the scattering of those that carry the heat.", "Half of the heat is carried by phonons below 52 cm⁻¹, and nine tenths below 415, in a spectrum that reaches 683 and whose widest gap runs from 464 to 535. Half is carried by free paths of over 2.2 nm, in modes that hold 0.52% of the heat capacity. Half is carried by phonons that are faster than 2.6 km/s, and half by those that live longer than 0.76 ps. These medians follow whichever modes still carry the heat, so more scattering can raise them.", "By frequency, in steps of 100 cm⁻¹ from zero, the shares of the heat are 67, 13, 4, 5, 2, 0 and 8%. By branch, counted from the lowest at each wavevector, the first 6 carry 16, 27, 22, 0, 0 and 0%, and the other 120 together 34%.", "These are the 8 modes with the largest shares of the heat on this mesh of 125 wavevectors, each with its number of equivalent wavevectors, its frequency, speed and lifetime, and their joint share: branch 3 at q = (1/5, 1/5, 0), ×12, 52 cm⁻¹, 5.3 km/s, 0.89 ps, 17.2%; branch 2 at q = (1/5, 1/5, 0), ×12, 30 cm⁻¹, 3.1 km/s, 1.8 ps, 12.1%; branch 2 at q = (2/5, 1/5, 1/5), ×24, 50 cm⁻¹, 2.9 km/s, 0.77 ps, 6.7%; branch 1 at q = (2/5, 1/5, 1/5), ×24, 46 cm⁻¹, 2.6 km/s, 0.86 ps, 5.9%; branch 1 at q = (1/5, 1/5, 0), ×12, 26 cm⁻¹, 2.8 km/s, 0.91 ps, 4.8%; branch 3 at q = (2/5, 0, 0), ×6, 69 cm⁻¹, 4.5 km/s, 0.69 ps, 3.9%; branch 2 at q = (2/5, 0, 0), ×6, 42 cm⁻¹, 3.1 km/s, 1.2 ps, 3.4%; branch 2 at q = (3/5, 0, 1/5), ×12, 61 cm⁻¹, 2.5 km/s, 0.75 ps, 2.1%. The modes nearest Γ also stand for the longer waves that the mesh misses, so their shares, and those of the lowest frequencies, depend on the mesh. The four-phonon rates are sampled at random, so the lifetime and share of a mode that is scattered mostly that way can be far off.", "It would be 14% higher without four-phonon scattering, the same with one isotope of each element, and the same by relaxation times. Tunnelling between modes gives 79% of it, or 0.72 W/(m K), which is left out of the shares of the heat above. Our own correction for the longest sound waves, which phono3py's mesh samples poorly, gives 4% of the conductivity. In grains of 100 nm, whose walls scatter every phonon, it is 0.91 W/(m K), or 99% as much. That includes 0.72 W/(m K) of tunnelling, which was calculated again with the walls' scattering added to the modes' widths. Of the heat in those grains, tunnelling aside, half is carried below 52 cm⁻¹ and nine tenths below 427, and the lowest three branches carry 64%. Tunnelling isn't calculated again for the mean values without four-phonon scattering and with one isotope of each element, but is held at 0.72 W/(m K).", "By the fitted force constants, the lowest optical mode at Γ is 81 cm⁻¹, with 78% of its kinetic energy on Na and 18% on F (13% on F3); and the lowest mode of the waves that double the cell, at N, is 58 cm⁻¹, moving the atoms mostly across the wavevector, with 55% of its kinetic energy on F (24% on F3 and 23% on F2), 27% on Ca and 12% on Al. A mode can be low because its atoms are heavy, so these shares needn't show which atom is held most loosely.", "At 600 K its phonons are strongly damped. Heat then also shifts their frequencies, which is left out, and can change the value by a third or more.", "A separate calculation of its harmonic spectrum, by frozen waves, found no imaginary mode at its own wavevectors."]}, "run_times": {"this_property": ["Drawing of randomly displaced supercells: 4 s on 4 vCPUs (Intel Xeon).", "r²SCAN single point, 38 runs: from 14 s (210 atoms, 1 k-point) to 46 s (210 atoms, 4 k-points) on 16 vCPUs (AMD EPYC), summing to 16 min.", "r²SCAN DFPT permittivity and Born charges with their ground state (42 atoms, 3×3×3 k-mesh, further k-points of its own for the field's response): 27 s on 16 vCPUs (AMD EPYC).", "phono3py and FourPhonon, phonon Boltzmann transport with three-phonon scattering and randomly sampled four-phonon processes, after a fit of force constants to given forces (42 atoms, 125 three-phonon q-points): 3.3 min on 16 vCPUs (Intel Xeon).", "Together these used 5.3 vCPU-hours."]}}